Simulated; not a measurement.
{"fragment": "F", "formula": "F", "covered_by": "Si*, 14 in the cell, or 14.4 a nm²", "face": "CsCl-type RuSi(110)", "about": "Part of a network of reactions for the thermal atomic layer deposition of RuSi on itself. The slab was cut from the crystal at rev-vdW-DF2's lattice (a = 2.931 Å), and is 6.3 Å thick, with its lowest 50% of atoms held and Ru and Si outermost. In rev-vdW-DF2 it had the lowest surface energy of 8 endings of 5 low-index faces that aren't polar, each in its smallest cell, at chemical potentials midway between those of the film's equilibria with its two neighbouring solids. In rev-vdW-DF2's tests of this slab with Cl, CO and an adatom, a finer k-mesh than the energies' moved an energy of adsorption by up to 0.03 eV (1.5%), a wider cell (where the site was the same) by 0.02 eV (1.1%), and more held layers by 0.04 eV (2.2%), where the percentages are of those energies' mean size. The film is taken to be this form of the crystal, though it may grow in another, or be amorphous.", "method": "Plane-wave PAW DFT in our DFT code. rev-vdW-DF2 made the structures and vibrations, from starts that learned potentials proposed, and r²SCAN+rVV10, optB88-vdW and RPBE are single points on those structures. optB88-vdW is close kin to rev-vdW-DF2, so their agreement shows little. RPBE has no dispersion, so it binds large fragments too weakly, to the slab and to each other. A star marks what is adsorbed. Energies are electronic, with no zero-point energy unless they say so. PET-MAD ran with D3 dispersion. The slab is Ru32Si32, with its lowest 32 atoms held, in a cell of 0.97 nm² by 25 Å, with a dipole correction. Its k-mesh is 2×2 shifted for structures and 3×3 for energies, which are extrapolated from a Gaussian smearing of 0.2 eV. Each energy had a search for lower electronic states. rev-vdW-DF2's also tested for a magnet, and the other methods have spin only where it found one. In a bond or a structure the slab's atoms are marked (s) and the layer's (l), and z is from the slab's highest atom under the layer alone. Atoms count as bonded within 1.22 times the sum of their covalent radii plus 0.1 Å, and hollows of different stacking aren't told apart. Wavenumbers are with the slab held still, so by the reduced mass the stretch of a bond to one of its atoms is too low, by up to about half where that atom is much the lighter. The layer is held still too, so the stretch of a heavy atom's bond to one of its light atoms can be several times too low. The layer serves as the surface. Its atoms stay near their places in the lowest arrangement found in which all touch the slab, and none of the slab's moves by over about 1.8 Å. Each energy is taken against that layer alone. Whatever the equation names is added to the whole layer. Whether such a layer would form, or last at a process's temperature, isn't tested here.", "the_layer_alone_in_rev-vdW-DF2": {"copies_by_their_bonds": {"Si to 1 Ru and 1 Si": 10, "Si to 2 Ru and 1 Si": 4}, "contacts_of_bonding_length_between_copies": {"Si–Si": 22}}, "known_errors": ["Against 9 binding energies of H, O and small molecules on Ru, Rh and Ir, derived from measurements, the mean absolute error was 0.33 eV (29% of the mean size) in rev-vdW-DF2, 0.49 (43%) in r²SCAN+rVV10, 0.33 (29%) in optB88-vdW and 0.29 (25%) in RPBE. In rev-vdW-DF2, all of them were too strong. RPBE's error is mostly that of NH₃ and two alkanes, which it binds too weakly or not at all. In rev-vdW-DF2, 7 differences between them of over 0.2 eV (0.61 on average) were 25% off, and 100% had the right sign. So rev-vdW-DF2 missed our pass mark (0.2 eV and 25%, with differences under 50% off and 85% right in sign). Trends between faces are barely tested. No measured case had a halogen, a precursor or a large ligand, or was on Mo or a compound.", "That check is of clean faces. Among spectators only two values were checked, water's binding among O on Ru and CO's barrier to burning among O on Rh (with 0.44 of a layer, against the measured 0.5), and the mean absolute error was 0.18 eV (20% of the mean size) in rev-vdW-DF2, 0.33 (37%) in r²SCAN+rVV10, 0.18 (21%) in optB88-vdW and 0.27 (30%) in RPBE. These are too few for a pass.", "A lower arrangement may exist. A fragment that is no step's reactant has seldom had such a start.", "Of 161 random states and tops on covered faces, a search twice as long from another seed found one lower by over 0.1 eV for 29 (18%), by 1.12 eV at most, and only a higher one for 25. It found one for 1 of the 2 that had none.", "In 14 random cases with no spin in the narrower cells, VASP's r²SCAN+rVV10 gave the saddles' heights over their two ends within 0.008 eV of this program's on average (1.0% of their mean size), and 0.04 eV at worst."], "search": "The learned potential PET-MAD relaxed 32 starts. Another learned potential relaxed the lowest again, with more starts. DFT relaxed 5 of the proposed structures.", "reaction": "F(g) → F*", "its_energy_eV": {"covered": {"rev-vdW-DF2": -5.28, "r²SCAN+rVV10": -5.12, "optB88-vdW": -5.26, "RPBE": -4.94, "range": "0.34 eV, 7% of their mean size (0.16 eV without RPBE)", "signs": "agree"}, "clean": {"rev-vdW-DF2": -4.7, "r²SCAN+rVV10": -4.51, "optB88-vdW": -4.8, "RPBE": -4.31}}, "rise_from_the_clean_face_eV": {"rev-vdW-DF2": -0.58, "r²SCAN+rVV10": -0.61, "optB88-vdW": -0.46, "RPBE": -0.63, "range": "0.17 eV, 30% of their mean size (0.15 eV without RPBE)", "signs": "agree"}, "in_rev-vdW-DF2": {"bonded": "F to 1 Si", "bonded_on_the_clean_face": "F to 1 Si", "bonds_to_the_slab_Å": {"F1–Si(l)": [1.63]}, "bader_charge_e": -0.87, "work_function_eV": {"the_layer_alone": 4.31, "with_it": 4.72}, "structure_Å": "F1 0.00 0.00 4.59; Si(l) -0.10 -0.01 2.96"}, "notes_on_the_results": {"doubts": ["F* moves an atom of the slab or the layer by 0.81 Å, so it doesn't simply lie on the face as that was cut."]}, "run_times": ["a search for a fragment's layers with the learned potential PET-MAD (84 atoms): 1,604 s on 16 vCPUs (AMD EPYC).", "anneals by molecular dynamics, and relaxations with a learned potential, and not DFT (78 atoms): 102 s on one shared H100.", "relaxations with a learned potential, and not DFT, 2 runs (78 to 79 atoms): 2 to 10 s each on one shared H100.", "rev-vdW-DF2 relaxation of a slab in our DFT code, 10 runs (78 to 79 atoms): 51 to 209 s each on 16 vCPUs (AMD EPYC, Intel Xeon).", "rev-vdW-DF2 single point on a slab in our DFT code, with a search for lower electronic states, 4 runs (78 to 79 atoms): 32 to 388 s each on 16 vCPUs (AMD EPYC, Intel Xeon).", "a search for a fragment's poses with the learned potential PET-MAD (79 atoms): 81 s on 16 vCPUs (AMD EPYC).", "r²SCAN+rVV10 single point on a slab in our DFT code, with a search for lower electronic states, 2 runs (78 to 79 atoms): 114 to 129 s each on 16 vCPUs (AMD EPYC).", "optB88-vdW single point on a slab in our DFT code, with a search for lower electronic states, 2 runs (78 to 79 atoms): 29 to 37 s each on 16 vCPUs (AMD EPYC).", "RPBE single point on a slab in our DFT code, with a search for lower electronic states, 2 runs (78 to 79 atoms): 26 to 35 s each on 16 vCPUs (AMD EPYC).", "rev-vdW-DF2 force constants of an adsorbate by finite differences in our DFT code (79 atoms): 66 s on 16 vCPUs (AMD EPYC)."]}